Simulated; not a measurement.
{"title": "First ligand exchange, on hydroxylated monoclinic HfO₂(-111), with 2.3 terminal OH, 2.3 bridging OH and 2.3 H₂O per nm²: SiH₂(NEt₂)₂ binds at O–H and loses NEt₂ as HNEt₂", "sort": "first ligand exchange", "process": "Steps of this sort occur in a precursor's half-cycle of atomic layer deposition. These molecules and this surface are one of many combinations that were calculated for comparison, and need not be a working process.", "equation": "O–H* + SiH₂(NEt₂)₂ → O–SiH₂(NEt₂)* + HNEt₂", "notation": "A star marks what is bound to the surface. NEt₂ is diethylamido.", "surface": "hydroxylated monoclinic HfO₂(-111), with 2.3 terminal OH, 2.3 bridging OH and 2.3 H₂O per nm²", "molecules": ["SiH₂(NEt₂)₂, bis(diethylamino)silane (BDEAS)", "HNEt₂, diethylamine"], "series": [{"series": "on several surfaces: SiH₂(NEt₂)₂ binds at X–H and loses NEt₂ as HNEt₂", "what_changes": "the surface", "here": "hydroxylated monoclinic HfO₂(-111), with 2.3 terminal OH, 2.3 bridging OH and 2.3 H₂O per nm²"}, {"series": "on hydroxylated monoclinic HfO₂(-111), with 2.3 terminal OH, 2.3 bridging OH and 2.3 H₂O per nm²: SiH₂L₂ binds at O–H and loses L as HL", "what_changes": "the ligand L", "here": "NEt₂"}], "method": {"slab": "The slab was cut from the bulk crystal, with 3 trilayers, of which the lowest is held. Water was partly split on it, at places that were sought with the learned potential PET-MAD and ranked in r²SCAN+rVV10. Its back has the same ending, which is held too. The cell has r²SCAN+rVV10's own lattice constants. For this record DFT relaxed all but the 54 held atoms of the slab's 144 (Hf₃₆H₂₄O₈₄), in a periodic cell of 11.87 by 12.09 Å at 114° (1.31 nm²) that is 30 Å high.", "dft": "Plane-wave PAW DFT in our DFT code, with a cutoff of 540 eV (around which the plane waves fade out), the Γ point alone, Gaussian smearing of 0.01 eV and a dipole correction. Each gas is one molecule in a box, at the same cutoff. Structures were converged on r²SCAN+rVV10's own forces, to 0.03 eV/Å unless a doubt says otherwise, by our optimiser, in which a learned potential only chooses the next point. Each energy is then a single point with a search for lower electronic states, magnetic ones included. The values in HSE06-D3(BJ), rev-vdW-DF2, RPBE and ωB97M-V are such single points on r²SCAN+rVV10's structures, and not those methods' own minima or saddles. RPBE has no dispersion term, so can put a state that dispersion binds, as it does a large adsorbed molecule, far too high.", "search": "Paths were searched with the potential PET-MAD (PET-MAD-S 1.6, learned from r²SCAN without spin), with D3(BJ) added. From 20 choices of reacting atoms it relaxed 224 poses with the bonds half made, tried to climb from 35 of them to saddles, and drove the bonds from 20 other starts, and found 25 paths, repeats included. The choices were of these sorts: at an OH₂ bonded to one Hf, with that group's own hydrogen; at an OH bonded to one Hf, with that group's own hydrogen; at an OH bonded to two Hf, with that group's own hydrogen; at an OH₂ bonded to one Hf, with the proton of a neighbour, an OH bonded to one Hf; at an OH bonded to two Hf, with the proton of a neighbour, an OH bonded to one Hf; at an OH₂ bonded to one Hf, with the proton of a neighbour, an OH bonded to two Hf; at an OH bonded to one Hf, with the proton of a neighbour, an OH₂ bonded to one Hf; at an OH bonded to one Hf, with the proton of a neighbour, an OH bonded to two Hf. A second learned potential made 189 further searches for saddles and relaxed 200 poses of the adsorbed gas. The path that is given began as the second potential's proposal. 8 of the lowest paths were then tried in DFT. Each saddle has a negative curvature in DFT, and was followed down on both sides. A lower path, or another reaction altogether, may exist. Any barrier between the gas and the path's start wasn't searched for in DFT.", "zero_point_terms": "They are harmonic, from the vibrations of 18 atoms at and around the reacting bonds, with all the others held. Each is for r²SCAN+rVV10's own states, and needn't suit a method whose value is between others. None is given for a value whose free molecule isn't wholly among those atoms.", "warnings": "The optimiser's points go through the program's interface for dynamics, which can warn of a trajectory's energy whenever the search jumps to an unrelated structure. A real change of electronic state at a given structure shows against its single point, and is then listed as a doubt."}, "known_errors": ["This sort of step missed our check against measurements. Against 4 measured apparent activation energies, of silanes with silica's OH and of water with Al–CH₃, with zero-point terms added, r²SCAN+rVV10 was off by 0.27 eV on average (31% of their mean size), and too low in 2. On the same structures the error was 0.26 eV (30%) in HSE06-D3(BJ), 0.28 eV (33%) in rev-vdW-DF2, 0.48 eV (56%) in RPBE. Of 5 differences over 0.3 eV between those cases, r²SCAN+rVV10 had the right sign in 3, and was off by 0.45 eV (55%) on average. One reference was measured in supercritical CO₂, and one is our slope through two measured rates. No barrier of a metal precursor, or on a nitride, was checked. As a rough test of energies, one molecule's ligand exchanges in r²SCAN+rVV10 released this share of a whole cycle's measured heat, which includes the film's condensation: 72% for Al₂O₃.", "In 97 random steps of this kind, searched with one potential, a second search with twice the tries found a path more than 0.1 eV lower, or one with no barrier, in 16, where barriers averaged 0.9 eV. Three slower ones hadn't ended, and neither search can find a mechanism that wasn't among its routes.", "On our structures, mostly of non-metals, VASP's single points repeated 133 of r²SCAN+rVV10's barriers to 0.008 eV on average (1% of their mean size), and 159 reaction energies to 0.012 eV (1%). A finer k-mesh moved such values by under 0.01 eV on average (under 1%), and by 0.17 eV at most.", "Energies are electronic ones, extrapolated to no smearing, with no zero-point, thermal or entropy terms and no spin–orbit coupling. They hold for this slab and coverage, and the slab's size wasn't varied for this case."], "doubts": ["Some of these results are doubtful; see the notes after them."], "reacting_bonds": {"site_and_mechanism": "at an OH bonded to two Hf, with the proton of a neighbour, an OH bonded to one Hf", "bonds_to_form": ["H143–N150", "Si145–O124"], "bonds_to_break": ["O131–H143"], "pairs_that_the_search_drew_together": ["H128–O131"], "bonds_free_to_break_or_stay": ["Si145–N150", "O124–H128"]}, "outcome": "4 saddles were found on the path.", "values": [{"quantity": "barrier"}, {"quantity": "saddle's energy from the gas"}, {"quantity": "reverse barrier, out of an earlier well, with further reactions"}, {"quantity": "largest rise"}, {"quantity": "adsorption energy", "definition": "The energy of the adsorbed complex less that of the reactants apart. It's negative where the gas binds, before it reacts. Only places near the reacting sites were searched.", "eV": {"r²SCAN+rVV10": -1.11, "HSE06-D3(BJ)": -1.23, "rev-vdW-DF2": -0.89, "RPBE": 0.57, "ωB97M-V": -1.14}, "agreement": "The slab's 4 methods with dispersion agree on the sign, and span 0.34 eV, or 31% of r²SCAN+rVV10's value. RPBE, without dispersion, has the opposite sign to r²SCAN+rVV10."}, {"quantity": "reaction energy", "definition": "The energy of the products apart less that of the reactants apart. It's negative where the step releases energy. The surface after was relaxed from this path's end, and may not be in its lowest form.", "eV": {"r²SCAN+rVV10": -0.42, "HSE06-D3(BJ)": -0.51, "rev-vdW-DF2": -0.29, "RPBE": 0.17, "ωB97M-V": -0.42}, "agreement": "The slab's 4 methods with dispersion agree on the sign, and span 0.22 eV, or 52% of r²SCAN+rVV10's value. RPBE, without dispersion, has the opposite sign to r²SCAN+rVV10."}, {"quantity": "reaction energy to the lowest product found", "definition": "The same equation's energy, to the lowest product of a separate search over sites and conformers, which a learned potential proposed and DFT relaxed. No path to that product was calculated. This case's series take this value. Its route or site, before it relaxed: at an OH bonded to one Hf, with that group's own hydrogen. In it O130 is bonded to Si145 and Hf103; Si145 is bonded to H146, H147, O130 and N150.", "eV": {"r²SCAN+rVV10": -1.29, "HSE06-D3(BJ)": -1.33, "rev-vdW-DF2": -1.0, "RPBE": 0.1, "ωB97M-V": -1.35}, "agreement": "The slab's 4 methods with dispersion agree on the sign, and span 0.35 eV, or 27% of r²SCAN+rVV10's value. RPBE, without dispersion, has the opposite sign to r²SCAN+rVV10."}, {"quantity": "reaction energy before anything leaves", "definition": "The energy of the path's end less that of the reactants apart.", "eV": {"r²SCAN+rVV10": -0.84, "HSE06-D3(BJ)": -0.97, "rev-vdW-DF2": -0.66, "RPBE": 0.43, "ωB97M-V": -0.88}, "agreement": "The slab's 4 methods with dispersion agree on the sign, and span 0.31 eV, or 37% of r²SCAN+rVV10's value. RPBE, without dispersion, has the opposite sign to r²SCAN+rVV10."}, {"quantity": "desorption energy of what leaves", "definition": "The energy of the products apart less that of the path's end. It includes the surface's relaxation afterwards, and no barrier to it was searched for.", "eV": {"r²SCAN+rVV10": 0.41, "HSE06-D3(BJ)": 0.45, "rev-vdW-DF2": 0.37, "RPBE": -0.27, "ωB97M-V": 0.46}, "agreement": "The slab's 4 methods with dispersion agree on the sign, and span 0.09 eV, or 22% of r²SCAN+rVV10's value. RPBE, without dispersion, has the opposite sign to r²SCAN+rVV10."}], "notes": ["DFT's first path began with a bond already parted or formed, and the way there raised its top to +0.01 eV from the reactants apart in r²SCAN+rVV10. It then tried the proposed paths that start whole and whose saddles lay below that. That gave a path whose saddles and end reach -0.48 eV, and whose last energy, with any further reactions, is +0.11 eV. It was less sound or not clearly better, so this record gives the first. The first's last energy is -0.42 eV."], "states": {"about": "All of these are r²SCAN+rVV10's, unless a key names another method. An atom's number is its place in the cell, and a bonded neighbour is any atom within about 1.3 times the sum of the covalent radii, which at a saddle can be a mere contact. Energies count from the surface before the step, with any arriving gas far away. An imaginary wavenumber is from DFT's curvature along a direction that the optimiser's model gave, so its size is a lower limit. Stiff vibrations are the harmonic ones above 1300 cm⁻¹, of the atoms around the reacting bonds alone. A slab's gap and edges are those of the whole thin slab at its k-points, surface states and underside included, so they aren't the material's own. Where a molecule has no bound empty level, its LUMO is a state of its box. The dipole is the whole cell's, and is positive where its positive end is on top.", "in_order": [{"state": "the surface before the step", "is": "a minimum", "lengths_Å": {"O131–H143": 0.96, "H128–O131": 2.19, "O124–H128": 0.97}, "stiff_vibrations_per_cm": [3615, 3831], "bonded_neighbours_Å": {"H128": "O124 0.97", "O131": "H143 0.96, Hf105 2.09", "H143": "O131 0.96"}, "bader_charges_e": {"O124": -1.31, "H128": 0.6, "O131": -1.27, "H143": 0.57}, "gap_eV": {"r²SCAN+rVV10": 4.85, "HSE06-D3(BJ)": 5.89}, "band_edges_from_the_vacuum_eV": {"r²SCAN+rVV10": {"highest_filled": -6.57, "lowest_empty": -1.72}, "HSE06-D3(BJ)": {"highest_filled": -7.28, "lowest_empty": -1.39}}, "dipole_e_Å": 0.0}, {"state": "the arriving gas", "is": "a molecule of SiC₈H₂₂N₂", "lengths_Å": {"Si145–N150": 1.71}, "bonded_neighbours_Å": {"Si145": "H146 1.49, H147 1.49, N150 1.71, N165 1.71", "N150": "C151 1.45, C149 1.46, Si145 1.71"}, "bader_charges_e": {"Si145": 3.02, "N150": -1.55}, "homo_lumo_gap_eV": {"r²SCAN+rVV10": 4.79, "HSE06-D3(BJ)": 5.15}}, {"state": "the adsorbed complex", "is": "a minimum off the path, the lowest that was found with the gas whole, which may lie at another site", "energy_eV": -1.11, "lengths_Å": {"Si145–N150": 1.7, "H146–Hf116": 2.23, "Si145–Hf116": 3.53}, "bonded_neighbours_Å": {"Hf116": "O91 2.01, O110 2.05, O94 2.12, O118 2.16, O124 2.19, O122 2.20, H146 2.23", "Si145": "H147 1.48, H146 1.50, N150 1.70, N165 1.71", "H146": "Si145 1.50, Hf116 2.23", "N150": "C151 1.46, C149 1.46, Si145 1.70"}, "bader_charges_e": {"Hf116": 2.71, "Si145": 3.03, "H146": -0.72, "N150": -1.56, "sum over the atoms from the gas": 0.06}, "gap_eV": {"r²SCAN+rVV10": 3.99, "HSE06-D3(BJ)": 4.91}, "dipole_e_Å": 0.42, "other_bonds_since_the_reactants": "Hf116–H146 formed"}, {"state": "the path's start", "is": "a minimum", "energy_eV": -1.04, "lengths_Å": {"H143–N150": 3.76, "Si145–O124": 3.12, "O131–H143": 0.96, "H128–O131": 2.1, "Si145–N150": 1.7, "O124–H128": 0.98}, "other_bonds_since_the_reactants": "Hf116–H146 formed"}, {"state": "saddle 1", "is": "a saddle", "energy_eV": 0.01, "lengths_Å": {"H143–N150": 3.19, "Si145–O124": 1.89, "O131–H143": 0.96, "H128–O131": 3.07, "Si145–N150": 1.81, "O124–H128": 1.18}, "angles_deg": {"O131–H143–N150": 94, "Si145–N150–H143": 144, "N150–Si145–O124": 80, "H128–O124–Si145": 72}, "imaginary_wavenumber_per_cm": 1188, "bonded_neighbours_Å": {"H128": "O124 1.18, Si145 1.90", "O131": "H143 0.96, Hf105 2.07", "H143": "O131 0.96", "Si145": "H147 1.49, H146 1.57, H128 1.90, N165 1.77, N150 1.81, O124 1.89", "N150": "C149 1.47, C151 1.48, Si145 1.81"}, "bader_charges_e": {"O124": -1.43, "H128": 0.55, "O131": -1.27, "H143": 0.56, "Si145": 3.04, "N150": -1.45}, "gap_eV": {"r²SCAN+rVV10": 4.27, "HSE06-D3(BJ)": 5.16}, "dipole_e_Å": 0.49, "other_bonds_since_the_reactants": "Hf116–H146 formed"}, {"state": "intermediate 1", "is": "a minimum", "energy_eV": -1.47, "lengths_Å": {"H143–N150": 2.96, "Si145–O124": 1.67, "O131–H143": 0.96, "H128–O131": 1.75, "Si145–N150": 1.92, "O124–H128": 2.69}, "bonded_neighbours_Å": {"H128": "N150 1.05", "O131": "H143 0.96, Hf105 2.12", "H143": "O131 0.96", "Si145": "H147 1.50, H146 1.63, O124 1.67, N165 1.78, N150 1.92", "N150": "H128 1.05, C149 1.49, C151 1.50, Si145 1.92"}, "bader_charges_e": {"O124": -1.53, "H128": 0.48, "O131": -1.27, "H143": 0.56, "Si145": 3.09, "N150": -1.3}, "gap_eV": {"r²SCAN+rVV10": 4.44, "HSE06-D3(BJ)": 5.27}, "dipole_e_Å": 0.67, "other_bonds_since_the_reactants": "Hf116–H146 and H128–N150 formed"}, {"state": "saddle 2", "is": "a saddle", "energy_eV": -0.67, "lengths_Å": {"H143–N150": 2.66, "Si145–O124": 1.69, "O131–H143": 0.97, "H128–O131": 0.97, "Si145–N150": 1.76, "O124–H128": 3.52}, "angles_deg": {"O131–H143–N150": 100, "Si145–N150–H143": 112, "N150–Si145–O124": 119, "H128–O124–Si145": 72}, "imaginary_wavenumber_per_cm": 219, "bonded_neighbours_Å": {"H128": "O131 0.97", "O131": "H143 0.97, H128 0.97, Hf105 2.25", "H143": "O131 0.97", "Si145": "H147 1.51, H146 1.72, O124 1.69, N150 1.76, N165 1.81", "N150": "C149 1.45, C151 1.46, Si145 1.76"}, "bader_charges_e": {"O124": -1.52, "H128": 0.64, "O131": -1.23, "H143": 0.62, "Si145": 3.12, "N150": -1.5}, "gap_eV": {"r²SCAN+rVV10": 3.43, "HSE06-D3(BJ)": 4.3}, "dipole_e_Å": 0.3, "other_bonds_since_the_reactants": "Hf116–H146 formed"}, {"state": "intermediate 2", "is": "a minimum", "energy_eV": -0.91, "lengths_Å": {"H143–N150": 1.6, "Si145–O124": 1.68, "O131–H143": 1.05, "H128–O131": 0.97, "Si145–N150": 1.8, "O124–H128": 4.13}, "other_bonds_since_the_reactants": "Hf116–H146 formed"}, {"state": "saddle 3", "is": "a saddle", "energy_eV": -0.9, "lengths_Å": {"H143–N150": 1.39, "Si145–O124": 1.68, "O131–H143": 1.15, "H128–O131": 0.97, "Si145–N150": 1.83, "O124–H128": 4.09}, "angles_deg": {"O131–H143–N150": 167, "Si145–N150–H143": 109, "N150–Si145–O124": 113, "H128–O124–Si145": 76}, "imaginary_wavenumber_per_cm": 316, "bonded_neighbours_Å": {"H128": "O131 0.97", "O131": "H128 0.97, H143 1.15, Hf105 2.17", "H143": "O131 1.15", "Si145": "H147 1.51, H146 1.69, O124 1.68, N165 1.79, N150 1.83", "N150": "C149 1.48, C151 1.49, Si145 1.83"}, "bader_charges_e": {"O124": -1.52, "H128": 0.61, "O131": -1.25, "H143": 0.58, "Si145": 3.11, "N150": -1.42}, "gap_eV": {"r²SCAN+rVV10": 4.08, "HSE06-D3(BJ)": 4.97}, "dipole_e_Å": 0.39, "other_bonds_since_the_reactants": "Hf116–H146 formed"}, {"state": "intermediate 3", "is": "a minimum", "energy_eV": -1.09, "lengths_Å": {"H143–N150": 1.05, "Si145–O124": 1.66, "O131–H143": 1.78, "H128–O131": 0.96, "Si145–N150": 1.92, "O124–H128": 4.36}, "other_bonds_since_the_reactants": "Hf116–H146 formed"}, {"state": "saddle 4", "is": "a saddle", "energy_eV": -0.72, "lengths_Å": {"H143–N150": 1.03, "Si145–O124": 1.68, "O131–H143": 1.84, "H128–O131": 0.97, "Si145–N150": 2.42, "O124–H128": 4.33}, "angles_deg": {"O131–H143–N150": 173, "Si145–N150–H143": 84, "N150–Si145–O124": 139, "H128–O124–Si145": 65}, "imaginary_wavenumber_per_cm": 51, "bonded_neighbours_Å": {"H128": "O131 0.97", "O131": "H128 0.97, Hf105 2.03", "H143": "N150 1.03", "Si145": "H147 1.48, H146 1.51, O124 1.68, N165 1.76", "N150": "H143 1.03, C149 1.47, C151 1.48"}, "bader_charges_e": {"O124": -1.53, "H128": 0.58, "O131": -1.26, "H143": 0.43, "Si145": 3.01, "N150": -1.11}, "gap_eV": {"r²SCAN+rVV10": 4.18, "HSE06-D3(BJ)": 5.08}, "dipole_e_Å": 0.47}, {"state": "the path's end", "is": "a minimum", "energy_eV": -0.84, "lengths_Å": {"H143–N150": 1.02, "Si145–O124": 1.65, "O131–H143": 2.05, "H128–O131": 0.97, "Si145–N150": 3.13, "O124–H128": 4.13}, "bonded_neighbours_Å": {"H128": "O131 0.97", "O131": "H128 0.97, Hf105 2.01", "H143": "N150 1.02", "Si145": "H147 1.47, H146 1.49, O124 1.65, N165 1.74", "N150": "H143 1.02, C149 1.46, C151 1.47"}, "bader_charges_e": {"O124": -1.55, "H128": 0.58, "O131": -1.25, "H143": 0.4, "Si145": 3.04, "N150": -1.07}, "gap_eV": {"r²SCAN+rVV10": 3.48, "HSE06-D3(BJ)": 4.46}, "dipole_e_Å": 0.25}, {"state": "the surface after the step", "is": "a minimum", "lengths_Å": {"Si145–O124": 1.63, "H128–O131": 0.96, "O124–H128": 3.93}, "stiff_vibrations_per_cm": [2153, 2267, 3806], "bonded_neighbours_Å": {"H128": "O131 0.96", "O131": "H128 0.96, Hf105 1.99", "Si145": "H147 1.48, H146 1.49, O124 1.63, N165 1.74"}, "bader_charges_e": {"O124": -1.56, "H128": 0.58, "O131": -1.25, "Si145": 3.04}, "gap_eV": {"r²SCAN+rVV10": 4.31, "HSE06-D3(BJ)": 5.28}, "band_edges_from_the_vacuum_eV": {"r²SCAN+rVV10": {"highest_filled": -5.67, "lowest_empty": -1.37}, "HSE06-D3(BJ)": {"highest_filled": -6.34, "lowest_empty": -1.06}}, "dipole_e_Å": 0.38}, {"state": "the leaving gas", "is": "a molecule of C₄H₁₁N", "lengths_Å": {"H143–N150": 1.02}, "bonded_neighbours_Å": {"H143": "N150 1.02", "N150": "H143 1.02, C151 1.45, C149 1.45"}, "bader_charges_e": {"H143": 0.33, "N150": -1.04}, "homo_lumo_gap_eV": {"r²SCAN+rVV10": 5.15, "HSE06-D3(BJ)": 5.58}}]}, "structures": {"about": "Positions in Å of the reacting groups and the atoms that hold them, with the vacuum along +z. The slab is periodic in its plane, so two bonded atoms may be printed a cell apart. The minima and saddles are r²SCAN+rVV10's."}, "notes_on_the_results": {"doubts": ["By intermediate 1, H128–N150 formed too. The equation doesn't show that, and the energies include it."]}, "run_times": ["search for the step's paths with the learned potential PET-MAD and D3(BJ) (177 atoms): 9,191 s on 16 vCPUs (Intel Xeon).", "first guesses at the step's saddles with the learned potential PET-MAD and D3(BJ) (177 atoms): 611 s on 16 vCPUs (Intel Xeon).", "searches for saddles and their ends with a learned potential, and not DFT, 3 runs (177 atoms): 37 to 370 s each on one shared H100.", "turning groups about their bonds, with no energies: 4 s on 4 vCPUs (AMD EPYC).", "relaxations with a learned potential, and not DFT, 2 runs (161 to 177 atoms): 53 to 66 s each on one shared H100.", "checks of the proposed structures with the learned potential PET-MAD and D3(BJ), 2 runs (177 atoms): 94 to 3,634 s each on 8 vCPUs (AMD EPYC, Intel Xeon).", "r²SCAN+rVV10 relaxation in our DFT code, with the learned potential PET-MAD choosing the steps, 12 runs (144 to 177 atoms): 86 to 307 s each on 16 vCPUs (AMD EPYC, Intel Xeon).", "r²SCAN+rVV10 single point in our DFT code, with a search for lower electronic states, 24 runs (144 to 177 atoms): 119 to 715 s each on 16 vCPUs (AMD EPYC, Intel Xeon).", "r²SCAN+rVV10 relaxation of a molecule in our DFT code, with the learned potential PET-MAD choosing the steps (33 atoms): 34 s on 16 vCPUs (AMD EPYC).", "r²SCAN+rVV10 single point of a molecule in our DFT code, with a search for lower electronic states (33 atoms): 33 s on 16 vCPUs (AMD EPYC).", "r²SCAN+rVV10 search for saddles and their ends in our DFT code, with the learned potential PET-MAD choosing the steps, 6 runs (177 atoms): 1,789 to 7,472 s each on 16 vCPUs (AMD EPYC, Intel Xeon).", "search for the lowest product with the learned potential PET-MAD and D3(BJ) (177 atoms): 798 s on 16 vCPUs (AMD EPYC).", "r²SCAN+rVV10 relaxation of a molecule in our DFT code, with the learned potential PET-MAD choosing the steps, 3 runs (16 atoms): 27 to 45 s each on 8 vCPUs (AMD EPYC).", "r²SCAN+rVV10 single point of a molecule in our DFT code, with a search for lower electronic states, 3 runs (16 atoms): 27 to 56 s each on 8 vCPUs (AMD EPYC).", "rev-vdW-DF2 single point in our DFT code, with a search for lower electronic states, 2 runs (144 to 161 atoms): 70 to 75 s each on 16 vCPUs (AMD EPYC, Intel Xeon).", "RPBE single point in our DFT code, with a search for lower electronic states, 2 runs (144 to 161 atoms): 69 to 157 s each on 16 vCPUs (Intel Xeon).", "HSE06-D3(BJ) single point in our DFT code, with a search for lower electronic states, 2 runs (144 to 161 atoms): 21 to 29 s each on one H100.", "ωB97M-V single point in our DFT code, with a search for lower electronic states, 2 runs (144 to 161 atoms): 58 to 74 s each on one H100.", "rev-vdW-DF2 single point of a molecule in our DFT code, with a search for lower electronic states (33 atoms): 24 s on 16 vCPUs (AMD EPYC).", "RPBE single point of a molecule in our DFT code, with a search for lower electronic states (33 atoms): 16 s on 16 vCPUs (AMD EPYC).", "HSE06-D3(BJ) single point of a molecule in our DFT code, with a search for lower electronic states (33 atoms): 10 s on one H200.", "ωB97M-V single point of a molecule in our DFT code, with a search for lower electronic states (33 atoms): 15 s on one H200.", "rev-vdW-DF2 single point of a molecule in our DFT code, with a search for lower electronic states (16 atoms): 130 s on 8 vCPUs (Intel Xeon).", "RPBE single point of a molecule in our DFT code, with a search for lower electronic states (16 atoms): 25 s on 8 vCPUs (Intel Xeon).", "HSE06-D3(BJ) single point of a molecule in our DFT code, with a search for lower electronic states (16 atoms): 72 s on 8 vCPUs (Intel Xeon).", "ωB97M-V single point of a molecule in our DFT code, with a search for lower electronic states (16 atoms): 197 s on 8 vCPUs (Intel Xeon).", "rev-vdW-DF2 single points on 8 structures in our DFT code, with a search for lower electronic states (177 atoms): 896 s on 16 vCPUs (Intel Xeon).", "RPBE single points on 8 structures in our DFT code, with a search for lower electronic states (177 atoms): 1,046 s on 16 vCPUs (Intel Xeon).", "HSE06-D3(BJ) single points on 8 structures in our DFT code, with a search for lower electronic states (177 atoms): 226 s on one H100.", "ωB97M-V single points on 8 structures in our DFT code, with a search for lower electronic states (177 atoms): 439 s on one H100.", "r²SCAN+rVV10 force constants by finite differences in our DFT code, 15 runs (33 to 177 atoms): 494 to 3,289 s each on 16 vCPUs (AMD EPYC, Intel Xeon).", "r²SCAN+rVV10 force constants by finite differences in our DFT code (16 atoms): 663 s on 8 vCPUs (Intel Xeon).", "rev-vdW-DF2 single points on 4 structures in our DFT code, with a search for lower electronic states (177 atoms): 586 s on 16 vCPUs (Intel Xeon).", "RPBE single points on 4 structures in our DFT code, with a search for lower electronic states (177 atoms): 341 s on 16 vCPUs (AMD EPYC).", "HSE06-D3(BJ) single points on 4 structures in our DFT code, with a search for lower electronic states (177 atoms): 94 s on one H100.", "ωB97M-V single points on 4 structures in our DFT code, with a search for lower electronic states (177 atoms): 200 s on one H100."]}